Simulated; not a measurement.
{"formula": "Ga3Al2P3S3", "space_group": "Pmm2", "property": "band gap under pressure", "method": {"name": "r²SCAN, from cells of slightly less and more volume with the shape and atoms relaxed, at 0 K", "program": "dft", "known_error": "In our tests of r²SCAN on nine mostly stiff crystals without moments, the gap's dE/d ln V was on average 1.0 eV from the measured one and its dE/dP 7 meV per GPa, though a soft crystal's error per GPa can be many times that."}, "notes": ["The remaining notes are on the crystal's structure and ground state.", "The gap in r²SCAN is typically 20 to 30% too narrow, by our tests."], "caution": "Some of these results are doubtful; see the notes after them.", "values": {"gap_slope_with_pressure_meV_per_GPa": -13.7, "gap_slope_with_log_volume_eV": 0.81, "least_direct_gap_slope_with_log_volume_eV": null, "hydrostatic_bulk_modulus_GPa": 59.0}, "structure": {"cell": {"a": 3.784, "b": 11.364, "c": 5.423}, "sites": [["Ga", "1a", 0, 0, 0], ["Ga", "2h", 0.5, 0.1678, 0.492], ["Al", "2g", 0, 0.344, 0.9824], ["P", "1c", 0.5, 0, 0.7445], ["P", "2g", 0, 0.1737, 0.2393], ["S", "1b", 0, 0.5, 0.2175], ["S", "2h", 0.5, 0.3362, 0.7348]], "relaxed_in": "r²SCAN", "starting_structure": "a calculated one, made by putting other elements into a structure from the Materials Project or the Crystallography Open Database and relaxing it with the learned potential PET-OMat"}, "ground_state": {"method": "r²SCAN", "program": "dft", "energy_above_hull_meV_per_atom": 37, "band_gap_eV": 2.2, "magnetic_order": "none"}, "notes_on_the_results": {"notes": ["With 2% less and more volume (steps of 0.02 in ln V), and the shape and atoms relaxed, the pressure changes by +1.23 and −1.13 GPa, which is a bulk modulus of 59.0 GPa. Each 1% of volume changes a by 0.27%, b by 0.34% and c by 0.39%.", "The r²SCAN gap changes by −19 meV when squeezed and by +14 meV when stretched, so dE/d ln V is 0.81 eV and dE/dP is −13.7 meV per GPa.", "The least direct gap changes by −57 meV when squeezed and by +44 meV when stretched. Those make no single slope. The squeezed side alone gives a dE/d ln V of 2.83 eV and the stretched side 2.22, and neither counts as a result.", "A slope of under 1 eV in the volume is within the method's error, so even its sign is unsure."]}, "run_times": {"this_property": ["r²SCAN relaxation in a fixed cell, 6 runs (11 atoms, 180 k-points): from 11 s (2 steps) to 21 s (5 steps) on 16 vCPUs (AMD EPYC), summing to 95 s.", "r²SCAN single point with band energies, 3 runs (11 atoms): from 10 s (36 k-points, bands at 36 k-points) to 12 s (40 k-points, bands at 37 k-points) on 4 vCPUs (AMD EPYC), summing to 32 s.", "Together these used 27 vCPU-minutes."]}}